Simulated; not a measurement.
{"formula": "Ti6Zn5In", "space_group": "Immm", "property": "Bader charges", "method": {"name": "r²SCAN, with Bader's analysis of the density", "program": "our DFT code", "known_error": "In our tests on over 100 crystals, our DFT code's and VASP's mean charges of an element differed by 0.01 e in the median, and by about 0.3 e at most, in perchlorates, where our DFT code's match a calculation with all the electrons."}, "notes": ["Sites are numbered by element in the order of the structure's list, and are given only where an element's atoms differ by 0.05 e or more.", "A Bader charge is not an oxidation state: in a salt it's usually smaller, and in an alloy it also counts how the atoms share the space.", "Our own script averages the atoms' charges, and gives any maximum of the density on a bond between two like atoms of a non-metal or metalloid to those atoms.", "Electrons between the atoms, as in an electride, count as an atom's unless the density has a maximum there.", "The remaining notes are on the crystal's structure and ground state.", "r²SCAN can give a metal moments that are too large, or that the real one lacks, and can choose the wrong order."], "caution": "The crystal's structure or ground state is in some doubt; see the notes after the results.", "structure": {"cell": {"a": 3.985, "b": 8.061, "c": 11.973}, "sites": [["Ti", "4g", 0, 0.2327, 0], ["Ti", "8l", 0, 0.2589, 0.3315], ["Zn", "2b", 0, 0.5, 0.5], ["Zn", "4i", 0, 0, 0.1724], ["Zn", "4j", 0.5, 0, 0.3322], ["In", "2c", 0.5, 0.5, 0]], "relaxed_in": "r²SCAN", "starting_structure": "a calculated one from the Alexandria database"}, "values": {"mean_charges_e": {"Ti": 0.98, "Zn": -0.98, "In": -0.96}, "charges_of_unlike_sites_e": {"Zn1": -1.08, "Zn2": -1.01, "Zn3": -0.9}, "mean_basin_volumes_Å3": {"Ti": 12.5, "Zn": 18.7, "In": 23.4}}, "ground_state": {"method": "r²SCAN", "program": "our DFT code", "energy_above_hull_meV_per_atom": 9, "magnetic_order": "ferromagnetic", "kind_of_order_is_decided_in_this_method": false}, "repeats": [{"of": "Bader's analysis", "report": ["The program critic2 divided VASP's r²SCAN density of our DFT code's structure among the atoms by Bader's method.", "Bader charges, in e, as each element's mean: Ti +0.96, Zn −0.96 and In −0.94.", "Where an element's atoms differ, their charges by site are: Zn1 −1.05, Zn2 −0.99 and Zn3 −0.88."]}], "notes_on_the_results": {"notes": ["The remaining notes are on the crystal's structure and ground state.", "The magnetic order is undecided, since the lowest states are too close to rank with confidence."]}, "run_times": {"this_property": ["Our DFT code, r²SCAN single point with Bader charges (12 atoms, 640 k-points, spin-polarised): 60 s on 16 vCPUs (AMD EPYC)."]}}